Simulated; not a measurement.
{"formula": "NiPtIrO6", "space_group": "P-31c", "property": "phonon spectrum", "method": {"name": "harmonic phonons by finite displacements in r²SCAN+U", "program": "The DFT code for the forces and phonopy 4.13 for the interpolation, with our own scripts for the force constants and sums", "known_error": "In our tests on crystals that r²SCAN makes magnetic metals, the highest optical frequency at Γ, without any longitudinal shift, was typically 4% from the measured one and at worst 19% (12 crystals), but it gave a stable ferromagnet (hcp Co) a large imaginary mode in two programs."}, "notes": ["The force constants are from frozen waves at 4 distinct wavevectors, on a superlattice that is at least 10 Å across.", "The electrons are smeared by 0.15 eV, which weakens any anomaly that comes from the Fermi surface.", "The sums over the modes are given whether or not the crystal survives to each temperature, and leave out anharmonicity, thermal expansion, the electrons' part and the spins' part.", "The forces are those of its calculated ferrimagnetic order at 0 K.", "The k-points can move a metal's low modes far: in our tests a denser mesh raised one by half in one metal, and made a large imaginary one real in another.", "An instability that the Fermi surface causes between the calculated wavevectors could be missed, as could a weak one to a uniform strain.", "The Debye temperature is that of a Debye spectrum with the same mean frequency, and can lie far from the usual one, which rests on the sound waves.", "The dispersion's lines are in the reciprocal axes of the conventional cell, and run from Γ up to the wave that doubles the primitive cell. A point with * is interpolated, which is least sure for the lowest branches, and can make a real mode imaginary.", "The values leave out spin–orbit coupling.", "The remaining notes are on the crystal's structure and ground state.", "The magnetic orders were compared without spin–orbit coupling, which is strong on Ir, and can change which is lowest.", "r²SCAN+U can choose the wrong magnetic order, or give one to a crystal that really has none."], "caution": "Some of these results are doubtful; see the notes after them.", "structure": {"cell": {"a": 5.092, "c": 8.625}, "sites": [["Ni", "2b", 0, 0, 0], ["Pt", "2c", "1/3", "2/3", 0.25], ["Ir", "2d", "2/3", "1/3", 0.25], ["O", "12i", 0.008, 0.3525, 0.6277]], "relaxed_in": "r²SCAN+U (U = 2.4 eV on Ni)", "starting_structure": "a calculated one from the Alexandria database"}, "values": {"has_imaginary_modes": false, "highest_frequency_cm-1": 662, "optical_frequencies_at_gamma_cm-1": [76, 76, 113, 152, 155, 178, 180, 180, 180, 207, 207, 223, 223, 224, 224, 263, 282, 282, 315, 315, 315, 327, 327, 368, 368, 372, 414, 531, 546, 548, 548, 553, 553, 560, 568, 568, 568, 568, 579, 583, 583, 591, 604, 604, 607, 607, 617, 617, 651, 654, 660], "frequencies_at_zone_boundary_cm-1": {"A": [51, 51, 51, 51, 76, 76, 156, 156, 182, 182, 195, 195, 195, 195, 224, 224, 224, 224, 283, 283, 291, 291, 291, 291, 353, 353, 353, 353, 397, 397, 543, 543, 553, 553, 553, 553, 569, 569, 569, 569, 570, 570, 591, 591, 591, 591, 614, 614, 614, 614, 619, 619, 662, 662], "M": [86, 96, 97, 101, 112, 125, 140, 150, 153, 155, 170, 175, 185, 194, 194, 195, 203, 234, 261, 281, 289, 292, 303, 321, 328, 350, 359, 377, 395, 403, 529, 543, 544, 545, 554, 557, 558, 560, 572, 579, 583, 586, 589, 590, 601, 602, 614, 620, 625, 627, 640, 651, 653, 659], "L": [92, 92, 100, 100, 118, 118, 153, 153, 154, 154, 160, 160, 185, 185, 196, 196, 222, 222, 269, 269, 284, 284, 323, 323, 340, 340, 363, 363, 400, 400, 537, 537, 544, 544, 556, 556, 563, 563, 574, 574, 580, 580, 590, 590, 604, 604, 614, 614, 623, 623, 647, 647, 657, 657]}, "dispersion_cm-1": {"(ζ, 0, 0)": {"ζ = 0": [0, 0, 0, 76, 76, 113, 152, 155, 178, 180, 180, 180, 207, 207, 223, 223, 224, 224, 263, 282, 282, 315, 315, 315, 327, 327, 368, 368, 372, 414, 531, 546, 548, 548, 553, 553, 560, 568, 568, 568, 568, 579, 583, 583, 591, 604, 604, 607, 607, 617, 617, 651, 654, 660], "ζ = 1/4*": [46, 61, 86, 98, 99, 101, 143, 148, 170, 176, 177, 181, 184, 188, 207, 213, 226, 229, 264, 277, 283, 302, 306, 319, 340, 341, 354, 364, 393, 408, 536, 543, 550, 551, 552, 558, 561, 564, 567, 574, 580, 581, 584, 585, 585, 607, 609, 609, 620, 622, 630, 646, 653, 662], "ζ = 1/2": [86, 96, 97, 101, 112, 125, 140, 150, 153, 155, 170, 175, 185, 194, 194, 195, 203, 234, 261, 281, 289, 292, 303, 321, 328, 350, 359, 377, 395, 403, 529, 543, 544, 545, 554, 557, 558, 560, 572, 579, 583, 586, 589, 590, 601, 602, 614, 620, 625, 627, 640, 651, 653, 659]}, "(ζ, ζ, 0)": {"ζ = 0": [0, 0, 0, 76, 76, 113, 152, 155, 178, 180, 180, 180, 207, 207, 223, 223, 224, 224, 263, 282, 282, 315, 315, 315, 327, 327, 368, 368, 372, 414, 531, 546, 548, 548, 553, 553, 560, 568, 568, 568, 568, 579, 583, 583, 591, 604, 604, 607, 607, 617, 617, 651, 654, 660], "ζ = 1/3*": [107, 107, 114, 114, 115, 122, 135, 135, 151, 151, 156, 163, 188, 188, 204, 207, 207, 209, 264, 283, 283, 293, 313, 313, 343, 343, 368, 368, 390, 406, 536, 536, 541, 549, 549, 555, 556, 556, 576, 576, 580, 580, 596, 596, 597, 606, 606, 618, 635, 635, 643, 650, 659, 659], "ζ = 1/2": [86, 96, 97, 101, 112, 125, 140, 150, 153, 155, 170, 175, 185, 194, 194, 195, 203, 234, 261, 281, 289, 292, 303, 321, 328, 350, 359, 377, 395, 403, 529, 543, 544, 545, 554, 557, 558, 560, 572, 579, 583, 586, 589, 590, 601, 602, 614, 620, 625, 627, 640, 651, 653, 659]}, "(0, 0, ζ)": {"ζ = 0": [0, 0, 0, 76, 76, 113, 152, 155, 178, 180, 180, 180, 207, 207, 223, 223, 224, 224, 263, 282, 282, 315, 315, 315, 327, 327, 368, 368, 372, 414, 531, 546, 548, 548, 553, 553, 560, 568, 568, 568, 568, 579, 583, 583, 591, 604, 604, 607, 607, 617, 617, 651, 654, 660], "ζ = 1/4*": [27, 27, 40, 69, 69, 103, 155, 155, 179, 182, 185, 185, 204, 204, 223, 223, 224, 224, 268, 284, 284, 304, 304, 304, 339, 339, 364, 364, 381, 409, 535, 551, 551, 551, 554, 554, 559, 566, 566, 571, 571, 577, 585, 585, 599, 599, 599, 611, 611, 616, 616, 639, 659, 661], "ζ = 1/2": [51, 51, 51, 51, 76, 76, 156, 156, 182, 182, 195, 195, 195, 195, 224, 224, 224, 224, 283, 283, 291, 291, 291, 291, 353, 353, 353, 353, 397, 397, 543, 543, 553, 553, 553, 553, 569, 569, 569, 569, 570, 570, 591, 591, 591, 591, 614, 614, 614, 614, 619, 619, 662, 662]}}, "density_of_states": {"bin_width_cm-1": 40, "percent_of_modes": [0, 2, 7, 7, 10, 6, 4, 7, 6, 4, 2, 0, 0, 12, 16, 11, 6]}, "mean_frequency_cm-1": 386, "mean_frequency_by_element_cm-1": {"Ni": 188, "Pt": 193, "Ir": 193, "O": 484}, "debye_temperature_of_the_mean_frequency_K": 741, "widest_gap_cm-1": 113, "branch_groups": [{"branches": 18, "range_cm-1": [0, 234], "kinetic_energy_percent": {"Ni": 32, "Ir": 28, "Pt": 28, "O": 13}}, {"branches": 12, "range_cm-1": [255, 414], "kinetic_energy_percent": {"O": 91}}, {"branches": 24, "range_cm-1": [527, 662], "kinetic_energy_percent": {"O": 95}}], "zero_point_energy_meV_per_atom": 71.8, "vibrational_free_energy_meV_per_atom": {"50 K": 72, "100 K": 70, "200 K": 62, "298 K": 47, "600 K": -33, "1000 K": -194}, "vibrational_entropy_J_per_K_mol_atoms": {"50 K": 1.1, "100 K": 4.2, "200 K": 11.3, "298 K": 17.8, "600 K": 32.4, "1000 K": 44.5}, "isochoric_heat_capacity_J_per_K_mol_atoms": {"50 K": 2.5, "100 K": 6.9, "200 K": 14.0, "298 K": 18.3, "600 K": 22.9, "1000 K": 24.2}, "isochoric_specific_heat_at_298_K_J_per_g_K": 0.304, "mean_on_site_force_constant_N_per_m": {"Ni": 130, "Pt": 656, "Ir": 652, "O": 242}, "rms_displacement_along_one_axis_at_298_K_Å": {"Ni": 0.07, "Pt": 0.054, "Ir": 0.055, "O": 0.073}, "rms_displacement_along_one_axis_at_0_K_Å": {"Ni": 0.041, "Pt": 0.025, "Ir": 0.026, "O": 0.052}, "rms_displacement_by_axis_at_298_K_Å": {"Ni": {"c": 0.076, "perpendicular to c": 0.067}, "Pt": {"c": 0.061, "perpendicular to c": 0.051}, "Ir": {"c": 0.061, "perpendicular to c": 0.051}, "O": {"c": 0.078, "perpendicular to c": 0.071}}}, "ground_state": {"method": "r²SCAN+U", "program": "dft", "energy_above_hull_meV_per_atom": 91, "magnetic_order": "ferrimagnetic", "kind_of_order_is_decided_in_this_method": false}, "notes_on_the_results": {"notes": ["The zone's boundary is listed only where a wave doubles the cell. The softest mode there has 38% of its kinetic energy on Pt, 38% on Ir and 17% on O, and moves the atoms mostly perpendicular to c.", "It's calculated as a metal, without LO–TO splitting, so if the real crystal has a gap, the top of each band of modes may be too low.", "The remaining notes are on the crystal's structure and ground state.", "The magnetic order is undecided, since the lowest states are too close to rank with confidence.", "The gap depends on the order: in r²SCAN+U and on the same k-points, another state, with opposed spins and no net moment, has a gap of 0.28 eV.", "The Ni and Ir ions lie on a symmetry axis and, by a rough count from the net moment, may have their d level partly filled, and no run started from a Jahn–Teller distortion that alternates from ion to ion. So r²SCAN+U could have missed a gap that needs such a distortion, or an order of the orbitals or charges.", "The crystal comes out as a metal with its U, which suits insulators: a U favours moments, and an order of charges or orbitals that would open a gap can be missed.", "Spin–orbit coupling takes the ground state's density of states at the Fermi level from 0.13 to 0.25 per eV per atom."]}, "run_times": {"this_property": ["r²SCAN+U single point, 48 runs (spin-polarised): from 25 s (18 atoms, 384 k-points) to 5.7 min (36 atoms, 192 k-points) on 16 vCPUs, summing to 2.4 h.", "phonopy, phonon spectrum and thermal properties from given force constants (18 atoms): 3 s on 4 vCPUs (Intel Xeon).", "phonopy, phonon density of states from given force constants (18 atoms): 2 s on 4 vCPUs (Intel Xeon).", "phonopy, phonon dispersion from given force constants (18 atoms): 1 s on 4 vCPUs (Intel Xeon).", "Together these used 38 vCPU-hours."]}}